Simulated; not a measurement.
{"title": "The residual resistivity of amorphous Ti54Al36N10", "composition, at.%": {"Ti": 54.3, "Al": 35.7, "N": 10.0}, "series": ["The residual resistivity of amorphous Ti–Al–N with Ti:Al about 3:2", "The residual resistivity of amorphous Ti–Al–N with about 10 at.% N"], "method": "The Kubo–Greenwood formula, summed by our own script on the levels and velocities of plane-wave PAW DFT in VASP 6.6.1, in r²SCAN, PBEsol and LDA, all on structures that PBEsol relaxed at 520 eV on 2×2×2 k-points. Each method has one self-consistent run on each cell, on 8 other inequivalent k-points, at 400 eV, with a Gaussian smearing of 0.1 eV and the PBE PAW datasets N, Al and Ti_pv. The runs have no spin, and no moments were tried. A periodic cell conducts perfectly by itself, so each one's conductivity, as a mean over directions, was summed with an added scattering rate η of 0.1 to 0.5 eV (a Lorentzian's half width), and fitted to 1/(ρ + aη) + cη. The result is the cells' mean ρ, and the extrapolation is our own. The atoms are at rest, so it leaves out phonons, as well as grain boundaries, surfaces, spin–orbit coupling and localisation beyond the cell.", "structures found by": "Three glasses of 140 atoms in a cube were quenched on the learned potential PET-MAD-XS, which has no spin, with every mass set to 40 u. Each random packing was held at 4200 K for 4 ps, cooled to 1260 K at a fixed volume, in 20 ps, and then further at zero pressure. The learned potential PET-MAD relaxed its atoms, and PBEsol then relaxed those and its volume. That is a far faster quench than any real one, and a deposited film may be less dense, differently ordered, partly crystalline or of several phases.", "our tests": "We haven't tested the size of the glass's cell, or the speed of its quench.", "lab check": "This method missed its lab check on glasses. r²SCAN (or PBEsol, for one with moments) was off by a factor of 1.5 on average, where our limit for passing is 1.35, against the measured resistivities of 14 amorphous alloys of transition metals with Si, Al or N. It was too low for 12 of them, and sevenfold too low for the richest in Si. It also put two of Ti with Si in the wrong order, among three pairs that differ only in composition. All were of two elements, only one had N, and none had Cu, Ru, Rh, Ir, B, C, O or two transition metals.", "results": {"r²SCAN": {"the residual resistivity, in µΩ·cm": 214, "the same from each cell alone, µΩ·cm": [208, 216, 219], "the same from η of 0.2 to 0.6 eV, µΩ·cm": 212, "states at the Fermi level, per eV and atom": 0.74}, "PBEsol": {"the residual resistivity, in µΩ·cm": 203, "the same from each cell alone, µΩ·cm": [196, 206, 207], "the same from η of 0.2 to 0.6 eV, µΩ·cm": 201, "states at the Fermi level, per eV and atom": 0.83}, "LDA": {"the residual resistivity, in µΩ·cm": 201, "the same from each cell alone, µΩ·cm": [194, 204, 204], "the same from η of 0.2 to 0.6 eV, µΩ·cm": 198, "states at the Fermi level, per eV and atom": 0.85}}, "the methods' range, as % of their mean": 6, "each element's rough share of the states at the Fermi level within the atoms' spheres, in r²SCAN, %": {"Ti": 96, "Al": 3, "N": 1}, "the relaxed cells, in PBEsol": {"density, g/cm³": 4.02, "shortest and typical distance from an atom of the first element to the nearest of the second, Å": {"N–N": [2.59, 2.96], "N–Al": [1.9, 3.25], "N–Ti": [1.96, 2.0], "Al–Al": [2.45, 2.63], "Al–Ti": [2.47, 2.66], "Ti–Ti": [2.44, 2.69]}}, "the first cell": {"vectors, Å": [[12.877, 0.0, 0.0], [0.0, 12.877, 0.0], [0.0, 0.0, 12.877]], "atoms, Å": [["N", 5.42, 9.36, 11.41], ["N", 5.83, 10.99, 1.28], ["N", 4.36, 6.81, 6.39], ["N", 12.78, 7.81, 4.92], ["N", 9.07, 12.54, 5.72], ["N", 5.67, 7.77, 3.79], ["N", 7.43, 8.3, 8.2], ["N", 7.34, 1.88, 0.76], ["N", 9.8, 7.04, 7.75], ["N", 1.13, 1.64, 3.67], ["N", 0.98, 3.82, 1.51], ["N", 1.35, 11.15, 5.3], ["N", 3.31, 1.95, 10.11], ["N", 6.67, 0.71, 11.35], ["Al", 2.32, 11.89, 11.45], ["Al", 0.08, 8.26, 8.16], ["Al", 4.69, 11.08, 5.22], ["Al", 4.32, 2.58, 0.48], ["Al", 8.1, 8.0, 1.01], ["Al", 9.12, 11.66, 1.05], ["Al", 6.56, 6.29, 2.4], ["Al", 9.97, 11.4, 9.03], ["Al", 12.62, 1.67, 10.68], ["Al", 3.05, 8.98, 1.57], ["Al", 3.49, 0.16, 0.58], ["Al", 5.77, 12.73, 8.2], ["Al", 10.45, 2.13, 3.43], ["Al", 4.77, 1.27, 2.87], ["Al", 12.46, 12.1, 9.48], ["Al", 9.35, 7.0, 4.01], ["Al", 8.28, 12.64, 7.58], ["Al", 10.68, 5.06, 12.19], ["Al", 10.92, 2.64, 6.88], ["Al", 2.88, 5.69, 10.31], ["Al", 10.56, 0.94, 1.1], ["Al", 6.58, 2.58, 4.37], ["Al", 6.85, 9.25, 4.73], ["Al", 4.28, 3.54, 10.8], ["Al", 0.24, 0.32, 0.1], ["Al", 11.7, 11.11, 1.85], ["Al", 7.49, 5.44, 0.02], ["Al", 10.71, 7.25, 1.62], ["Al", 0.35, 5.43, 8.55], ["Al", 9.07, 9.96, 10.97], ["Al", 2.05, 9.38, 12.02], ["Al", 8.94, 3.21, 0.74], ["Al", 10.7, 4.59, 2.09], ["Al", 6.66, 2.07, 7.03], ["Al", 12.75, 10.7, 12.21], ["Al", 4.02, 6.78, 2.62], ["Al", 9.19, 9.69, 2.92], ["Al", 0.67, 6.52, 6.14], ["Al", 3.82, 9.62, 7.56], ["Al", 8.83, 3.38, 8.15], ["Al", 2.16, 1.48, 6.77], ["Al", 1.14, 7.64, 10.3], ["Al", 7.83, 4.6, 6.07], ["Al", 6.08, 6.09, 10.62], ["Al", 3.42, 12.12, 7.44], ["Al", 4.79, 3.7, 5.93], ["Al", 10.21, 2.35, 11.48], ["Al", 11.6, 10.25, 7.21], ["Al", 12.0, 7.42, 12.06], ["Al", 6.44, 3.89, 9.15], ["Ti", 10.24, 1.14, 9.14], ["Ti", 7.09, 12.64, 5.12], ["Ti", 4.46, 4.06, 3.11], ["Ti", 2.08, 0.47, 9.3], ["Ti", 9.2, 10.42, 5.73], ["Ti", 6.75, 10.13, 7.44], ["Ti", 4.56, 5.37, 8.0], ["Ti", 2.18, 10.18, 3.76], ["Ti", 10.58, 5.3, 7.21], ["Ti", 8.08, 6.24, 8.68], ["Ti", 2.44, 4.16, 7.22], ["Ti", 12.51, 2.95, 0.28], ["Ti", 4.32, 11.52, 2.6], ["Ti", 4.68, 5.25, 0.23], ["Ti", 1.09, 9.23, 5.93], ["Ti", 10.61, 12.21, 11.63], ["Ti", 6.15, 0.05, 0.46], ["Ti", 12.85, 3.39, 3.24], ["Ti", 5.6, 7.7, 7.73], ["Ti", 4.34, 2.22, 8.38], ["Ti", 12.86, 1.71, 8.09], ["Ti", 7.48, 1.57, 9.69], ["Ti", 0.0, 5.6, 1.08], ["Ti", 4.56, 0.99, 5.59], ["Ti", 0.78, 12.05, 7.01], ["Ti", 4.44, 10.54, 12.74], ["Ti", 5.55, 7.77, 12.81], ["Ti", 8.4, 0.75, 12.36], ["Ti", 2.16, 12.82, 4.4], ["Ti", 11.3, 3.85, 9.53], ["Ti", 1.79, 3.26, 9.57], ["Ti", 8.02, 1.15, 2.52], ["Ti", 7.12, 11.36, 2.77], ["Ti", 1.78, 10.27, 9.23], ["Ti", 4.75, 10.73, 9.92], ["Ti", 10.95, 6.71, 9.49], ["Ti", 6.84, 8.75, 10.08], ["Ti", 8.88, 1.77, 5.57], ["Ti", 12.05, 6.2, 3.83], ["Ti", 7.06, 10.18, 12.69], ["Ti", 4.03, 8.37, 5.03], ["Ti", 11.68, 8.94, 3.66], ["Ti", 0.31, 5.0, 11.23], ["Ti", 2.46, 2.85, 4.56], ["Ti", 2.18, 1.82, 11.81], ["Ti", 8.61, 4.36, 10.63], ["Ti", 9.01, 7.31, 11.41], ["Ti", 2.21, 4.25, 12.8], ["Ti", 2.0, 2.11, 1.89], ["Ti", 5.69, 9.08, 2.24], ["Ti", 1.61, 11.32, 1.41], ["Ti", 8.34, 4.37, 3.33], ["Ti", 7.21, 11.84, 10.34], ["Ti", 8.2, 7.53, 6.45], ["Ti", 10.84, 12.77, 6.66], ["Ti", 12.59, 1.41, 5.2], ["Ti", 2.22, 6.83, 0.01], ["Ti", 11.08, 7.79, 6.22], ["Ti", 10.44, 9.43, 0.22], ["Ti", 6.64, 2.81, 11.95], ["Ti", 3.11, 5.69, 5.22], ["Ti", 9.84, 12.36, 3.81], ["Ti", 6.49, 3.42, 1.73], ["Ti", 11.56, 9.44, 10.23], ["Ti", 12.68, 0.53, 2.72], ["Ti", 2.71, 7.23, 7.7], ["Ti", 0.16, 3.99, 6.01], ["Ti", 2.03, 5.01, 2.75], ["Ti", 5.9, 6.32, 5.14], ["Ti", 12.37, 11.4, 4.6], ["Ti", 10.43, 4.37, 4.86], ["Ti", 1.51, 7.66, 3.62], ["Ti", 4.75, 0.64, 10.86], ["Ti", 0.3, 8.68, 1.29], ["Ti", 9.38, 8.88, 8.45], ["Ti", 4.0, 8.18, 10.27]]}, "run_times": ["melting and quenching, on the learned potential PET-MAD-XS, 3 runs (140 atoms): 1,171 to 1,453 s each on 4 vCPUs (AMD EPYC).", "relaxations with the learned potential PET-MAD, and not DFT, 3 runs (140 atoms): 26 to 35 s each on 4 vCPUs (AMD EPYC).", "PBEsol relaxation, in VASP, 5 runs (140 atoms): 311 to 3,317 s each on 32 vCPUs (AMD EPYC, Intel Xeon).", "r²SCAN single point with optical matrix elements, in VASP, 3 runs (140 atoms): 1,428 to 1,912 s each on 32 vCPUs (AMD EPYC, Intel Xeon).", "PBEsol single point with optical matrix elements, in VASP, 3 runs (140 atoms): 981 to 1,469 s each on 32 vCPUs (AMD EPYC, Intel Xeon).", "LDA single point with optical matrix elements, in VASP, 3 runs (140 atoms): 876 to 1,342 s each on 32 vCPUs (AMD EPYC)."]}